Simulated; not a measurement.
{"formula": "Y2Sc3Pt2", "space_group": "C2/m", "property": "magnetic ground state among collinear orders", "method": {"name": "r²SCAN", "program": "dft", "known_error": "On metals with no moment on V to Ni or in an f shell in our tests, it told rightly whether a magnet has a net moment or is an antiferromagnet in 4 of 7, gave moments to 7 of 18 that have no magnetic order, and made weak magnets' moments several times too large. Its competing phases and elements may have used any of our builds. Put on one zero, their energies agreed within 0.13 meV per atom in nine of ten, but about one magnetic run in fifty ended in another state."}, "notes": ["The moments are spins alone, and a site's is that within a sphere whose radius is about 0.4 of its atom's shortest bond.", "A label such as Sc1 counts that element's sites, in the structure's order.", "The values with spin–orbit coupling rest on a further run, with no atom moved and the spins started along c. All the others leave it out.", "The polarisation is averaged over about 0.1 eV.", "r²SCAN can give a metal moments that are too large, or that the real one lacks, and can choose the wrong order."], "caution": "Some of these results are doubtful; see the notes after them.", "structure": {"cell": {"a": 11.74, "b": 3.683, "c": 8.542, "beta": 116.93}, "sites": [["Y", "4i", 0.3486, 0, 0.2003], ["Sc", "2a", 0, 0, 0], ["Sc", "4i", 0.1212, 0, 0.4374], ["Pt", "4i", 0.3362, 0, 0.7655]], "relaxed_in": "r²SCAN", "starting_structure": "a calculated one from the Alexandria database"}, "values": {"magnetic_order": "ferromagnetic", "kind_of_order_is_decided_in_this_method": false, "net_moment_μB_per_formula_unit": 1.95, "magnetisation_T": 0.14, "site_moments_μB": {"Y": 0.17, "Sc1": 0.21, "Sc2": 0.11, "Pt": 0.04}, "spin_polarisation_at_fermi_level_percent": 33, "with_spin_orbit": {"sizes_of_spin_moments_μB": {"Y": 0.18, "Sc": 0.14}, "net_spin_moment_μB_per_formula_unit": 1.97}, "without_it_on_the_same_k_points": {"sizes_of_spin_moments_μB": {"Y": 0.17, "Sc": 0.14}, "net_spin_moment_μB_per_formula_unit": 1.92}, "list_of_orders": [{"order": "parallel spins", "energy_meV_per_magnetic_atom": 0}, {"order": "spins opposed in none of the Y–Y pairs at 3.64 Å and all at 4.73 Å", "energy_meV_per_magnetic_atom": 4.6}, {"order": "spins opposed in all of the Y–Y pairs at 3.64 Å and none at 4.73 Å (0.2 μB on only half of the Y and 0.1 μB on Sc)", "energy_meV_per_magnetic_atom": 9.7}, {"order": "no moments", "energy_meV_per_magnetic_atom": 28}]}, "ground_state": {"method": "r²SCAN", "program": "dft", "energy_above_hull_meV_per_atom": 61}, "notes_on_the_results": {"notes": ["By their coarse meshes of k-points, the list's energies can be several meV off.", "The magnetic order is undecided, since the lowest states are too close to rank with confidence. One of them has opposed spins and no net moment, and the values are for another.", "This is the lowest state found from 14 collinear starts. The list's distances and energies, per Y or Sc atom, are from rougher runs with fewer k-points, on the structure relaxed from parallel spins. With the two compared states relaxed and with the full k-points, the best other state lies 2.5 meV per Y or Sc atom higher."]}}